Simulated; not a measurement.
{"material": "amorphous Zn₅₁Ga₂₅Al₁₂In₁₂ oxide", "family": "amorphous oxide semiconductors", "design": {"base": "Zn", "second": "Ga", "second_percent": 25, "third": "Al", "third_percent": 12, "fourth": "In", "fourth_percent": 12}, "nominal_atomic_percent": {"Al": 5.35, "Ga": 11.14, "In": 5.35, "O": 55.46, "Zn": 22.72}, "method": "One cell of this glass, which learned potentials quenched from the melt and DFT then relaxed. One cell's values scatter about the glass's. Springs kept the hot anions from pairing. So fast a quench leaves more disorder than a real glass has, and the composition may really crystallise or unmix. VASP then calculated the cells in r²SCAN+rVV10 at one k-point, without spin. A cell counts as relaxed if no force is over 0.15 eV/Å. A learned potential proposes how the ions follow a strain or a field, and directions in which it slides are pinned. That can leave one cell's modulus a fifth too high. The moduli are Voigt's averages, an upper bound. Neighbours are counted within 1.32 times the cation's usual distance to its three nearest anions, and their means are over the cations. The mean bond length averages each kind of bond's median. The formation energy is from the elements' crystals and molecules, whose runs had their own cutoff and k-meshes, with no correction. The electrons' responses are plain r²SCAN's. ε∞ is from our DFT code, by perturbation theory on a 3×3×3 mesh, with the cells as VASP had relaxed them. The ions' part of κ is VASP's, with Born charges from a finite field at one k-point. The spectrum is VASP's, of independent electrons on a 3×3×3 mesh, with the empty bands raised by HSE06's shift. Tauc's line is fitted where α is 30,000 to 200,000 per cm, and no gap is given where it ends well below the cells' lowest transitions. The index is at 633 nm, from our DFT code's ε∞, with that spectrum's dispersion.", "check_against_measurements": {"summary": "Against measurements on dense films and bulk glasses of oxides and oxynitrides, this method's mean error, and its root-mean-square error in a change, were: density 1% low and 5% (45 cases); Young's modulus 18% low and 21% (29 cases); index 1% high and 3% (34 cases); dielectric constant κ 3% low and 37% (76 cases); Tauc gap 13% low and 23% (31 cases, and 1 with no value). Over amorphous materials of all sorts, they were 1% high and 2% for 50 bond lengths, and 1% high and 13% for 53 coordination numbers. No formation energy or thermal conductivity was compared. Those cases had ε∞ from VASP's finite field at one k-point, so the index and κ with our DFT code's ε∞ haven't been compared with measurements.", "properties": {"density": {"bar": "met", "least_change_taken_as_resolved": "12%"}, "Young's modulus": {"bar": "missed, with an error in a change of 21% (23% among films), against a bar of 11% and 64% for predicting no change", "least_change_taken_as_resolved": "26%"}, "refractive index": {"bar": "missed, with an error in a change of 4.1% among films, against a bar of 3.5% and 19% for predicting no change", "least_change_taken_as_resolved": "7%"}, "dielectric constant κ": {"bar": "missed, with an error in a change of 37% (45% among films), against a bar of 15% and 90% for predicting no change", "least_change_taken_as_resolved": "57%"}, "mean bond length": {"bar": "missed, with an error in a change of 2.7% among films, against a bar of 2% and 22% for predicting no change", "least_change_taken_as_resolved": "4%"}, "mean coordination number": {"bar": "missed, with an error in a change of 13% (15% among films), against a bar of 10% and 69% for predicting no change", "least_change_taken_as_resolved": "17%"}}}, "atoms_in_the_cell": {"Al": 5, "Ga": 12, "In": 5, "O": 56, "Zn": 23}, "density_g_per_cm3": 5.298, "youngs_modulus_gpa": 109.518, "mean_coordination": 4.4, "mean_bond_length_angstrom": 1.958, "formation_energy_ev_per_atom": -1.922, "static_dielectric_constant": 10.785, "refractive_index": 1.974, "bulk_modulus_gpa": 103.728, "shear_modulus_gpa": 41.358, "electronic_dielectric_constant": 3.75, "hse06_gap_between_levels_at_gamma_ev": 3.094, "failures": [], "structure_from_the_learned_potential": {"cubic_cell_side_angstrom": 10.754, "positions_angstrom": {"Al": [[0.468, 2.001, 9.48], [8.127, 1.331, 8.022], [10.088, 7.555, 3.923], [3.105, 2.741, 5.377], [1.922, 0.221, 6.763]], "Ga": [[7.787, 7.433, 2.042], [5.584, 0.147, 9.547], [0.789, 0.957, 1.259], [2.358, 4.473, 7.761], [6.218, 7.308, 7.434], [3.451, 1.768, 8.596], [3.58, 5.933, 0.641], [7.833, 2.261, 2.307], [3.57, 9.521, 0.92], [5.161, 2.877, 0.463], [8.824, 4.408, 3.833], [10.088, 3.72, 7.546]], "In": [[8.068, 4.618, 0.419], [0.83, 4.417, 1.488], [6.216, 3.981, 6.096], [3.2, 7.81, 8.75], [0.053, 1.946, 4.435]], "O": [[4.858, 2.563, 5.29], [0.926, 3.634, 8.608], [2.188, 2.142, 4.008], [2.244, 10.703, 1.631], [8.32, 0.1, 6.782], [0.416, 0.413, 5.88], [8.823, 6.452, 3.317], [10.514, 3.949, 3.232], [3.675, 7.561, 1.618], [4.321, 4.356, 1.285], [0.428, 7.903, 2.603], [4.5, 6.492, 9.857], [9.963, 5.531, 0.455], [0.097, 6.649, 5.239], [2.118, 5.3, 3.164], [4.728, 0.502, 7.939], [3.748, 3.646, 8.621], [10.678, 7.993, 9.753], [1.829, 5.703, 0.182], [5.837, 2.216, 2.108], [1.705, 0.823, 8.773], [9.794, 8.198, 7.153], [8.858, 8.676, 1.284], [5.396, 5.175, 4.397], [7.361, 0.598, 9.438], [1.881, 6.284, 8.009], [7.282, 2.499, 7.024], [4.639, 8.212, 7.324], [6.42, 3.756, 10.176], [8.538, 2.361, 4.074], [7.757, 0.38, 1.991], [5.228, 9.487, 10.667], [4.393, 10.014, 2.618], [7.505, 4.22, 2.513], [6.608, 8.041, 3.351], [9.276, 9.087, 4.359], [8.038, 4.977, 5.409], [2.531, 9.001, 10.236], [10.549, 0.737, 2.752], [4.407, 1.484, 10.3], [9.599, 5.401, 8.088], [7.159, 7.869, 8.897], [3.207, 10.57, 5.384], [2.644, 4.426, 5.879], [8.769, 2.624, 0.76], [10.52, 0.423, 10.47], [2.655, 1.886, 6.825], [1.949, 9.155, 7.296], [3.381, 7.546, 4.442], [5.802, 5.512, 7.396], [6.936, 6.432, 0.805], [10.599, 3.552, 5.82], [7.316, 7.583, 6.005], [1.03, 2.584, 0.4], [6.33, 0.051, 4.723], [9.634, 2.162, 8.528]], "Zn": [[7.361, 9.209, 4.965], [9.029, 6.42, 6.505], [7.66, 1.335, 5.412], [10.432, 7.546, 0.861], [6.036, 7.722, 10.451], [8.596, 0.744, 0.164], [0.894, 9.761, 9.637], [0.867, 4.894, 4.708], [9.288, 10.047, 2.618], [5.508, 4.08, 2.846], [3.541, 5.616, 4.564], [4.743, 8.187, 3.197], [9.841, 9.855, 6.19], [8.989, 8.097, 8.912], [3.466, 8.746, 5.902], [0.83, 7.555, 6.869], [5.283, 4.812, 9.078], [0.314, 5.901, 9.471], [2.141, 7.246, 2.858], [2.865, 0.34, 3.469], [6.898, 6.416, 4.487], [4.952, 0.65, 6.003], [5.979, 0.251, 2.741]]}}, "structure_relaxed_by_dft": {"cubic_cell_side_angstrom": 10.733, "positions_angstrom": {"Al": [[0.454, 1.989, 9.454], [8.095, 1.314, 7.998], [10.074, 7.548, 3.927], [3.104, 2.749, 5.352], [1.907, 0.245, 6.766]], "Ga": [[7.78, 7.417, 2.024], [5.565, 0.124, 9.523], [0.782, 0.95, 1.25], [2.346, 4.451, 7.739], [6.199, 7.296, 7.426], [3.443, 1.766, 8.584], [3.58, 5.919, 0.647], [7.83, 2.255, 2.292], [3.565, 9.5, 0.934], [5.144, 2.858, 0.463], [8.813, 4.41, 3.817], [10.04, 3.711, 7.533]], "In": [[8.07, 4.598, 0.394], [0.844, 4.399, 1.477], [6.208, 3.982, 6.072], [3.178, 7.785, 8.742], [0.049, 1.958, 4.423]], "O": [[4.854, 2.572, 5.27], [0.906, 3.625, 8.598], [2.18, 2.148, 3.991], [2.225, 10.662, 1.642], [8.285, 0.08, 6.757], [0.404, 0.438, 5.871], [8.818, 6.442, 3.312], [10.505, 3.941, 3.215], [3.687, 7.546, 1.628], [4.303, 4.335, 1.292], [0.425, 7.902, 2.605], [4.489, 6.479, 9.833], [9.953, 5.517, 0.464], [0.096, 6.638, 5.238], [2.127, 5.295, 3.146], [4.708, 0.485, 7.912], [3.739, 3.642, 8.628], [10.679, 7.965, 9.728], [1.828, 5.696, 0.173], [5.828, 2.206, 2.109], [1.687, 0.818, 8.726], [9.764, 8.182, 7.154], [8.852, 8.662, 1.252], [5.397, 5.184, 4.383], [7.341, 0.589, 9.418], [1.875, 6.264, 7.981], [7.259, 2.493, 7.005], [4.615, 8.195, 7.317], [6.419, 3.727, 10.158], [8.53, 2.366, 4.066], [7.746, 0.368, 1.98], [5.226, 9.462, 10.67], [4.379, 9.991, 2.637], [7.496, 4.217, 2.492], [6.612, 8.042, 3.339], [9.261, 9.071, 4.358], [8.031, 4.96, 5.407], [2.535, 8.994, 10.216], [10.514, 0.749, 2.747], [4.383, 1.456, 10.287], [9.54, 5.387, 8.102], [7.14, 7.868, 8.891], [3.18, 10.571, 5.386], [2.645, 4.428, 5.856], [8.781, 2.616, 0.744], [10.5, 0.41, 10.438], [2.65, 1.912, 6.809], [1.925, 9.154, 7.297], [3.363, 7.547, 4.446], [5.789, 5.495, 7.386], [6.926, 6.397, 0.797], [10.591, 3.557, 5.812], [7.3, 7.569, 5.994], [1.042, 2.576, 0.382], [6.312, 0.058, 4.709], [9.606, 2.133, 8.502]], "Zn": [[7.352, 9.211, 4.984], [9.003, 6.411, 6.506], [7.642, 1.337, 5.386], [10.435, 7.525, 0.854], [6.018, 7.7, 10.447], [8.581, 0.72, 0.16], [0.898, 9.732, 9.58], [0.875, 4.892, 4.69], [9.28, 10.017, 2.608], [5.508, 4.08, 2.838], [3.544, 5.624, 4.565], [4.747, 8.166, 3.216], [9.837, 9.834, 6.193], [8.973, 8.069, 8.92], [3.453, 8.754, 5.902], [0.823, 7.545, 6.862], [5.282, 4.797, 9.075], [0.321, 5.872, 9.451], [2.137, 7.246, 2.854], [2.849, 0.338, 3.47], [6.906, 6.413, 4.472], [4.943, 0.654, 5.982], [5.966, 0.246, 2.725]]}}, "run_times": ["r²SCAN response to a field in our DFT code, 4 runs (101 atoms): 26 to 28 s each on one H100."]}